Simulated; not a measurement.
{"formula": "Co2TiSn", "space_group": "Fm-3m", "property": "vacancy", "of": {"defect": "Co vacancy", "charge": 0}, "method": {"name": "r²SCAN supercell, relaxed in a fixed cell", "program": "dft", "known_error": "In 25 pure metals the vacancy's energy was 0.3 eV from the measured one on average and up to 1.1 eV off; no alloy or metallic compound was checked, and of magnetic compounds only two oxides, whose O vacancies were 0.3 and 0.9 eV too high."}, "notes": ["It is in a ferromagnetic supercell of 64 atoms that repeats every 10.5 Å.", "In the compound the chemical potential of Co is at most its element's, and wherever it is lower, the vacancy costs less by as much.", "The values leave out spin–orbit coupling.", "The remaining notes are on the crystal's structure and ground state.", "r²SCAN can give a metal moments that are too large, or that the real one lacks, and can choose the wrong order."], "values": {"formation_energy_with_its_atom_put_in_its_element_eV": 0.81, "the_same_with_no_atom_moved_eV": 1.02, "element_as": "ferromagnetic fcc Co (space group Fm-3m, lower in r²SCAN than its usual form)", "change_of_net_moment_muB": -3.0}, "structure": {"cell": {"a": 6.056}, "sites": [["Co", "8c", 0.25, 0.25, 0.25], ["Ti", "4a", 0, 0, 0], ["Sn", "4b", 0.5, 0.5, 0.5]], "relaxed_in": "r²SCAN", "starting_structure": "a measured one from the Crystallography Open Database"}, "ground_state": {"method": "r²SCAN", "program": "dft", "energy_above_hull_meV_per_atom": 0, "magnetic_order": "ferromagnetic"}, "notes_on_the_results": {"notes": ["Relaxing moves the nearest atoms: 4 Ti by 0.03 Å inwards; 4 Sn by 0.08 Å inwards; 6 Co by 0.03 Å outwards.", "A learned potential (PET-OMat) gave DFT its first guess, and found no other low minimum by pushing the atoms around this vacancy."]}, "run_times": {"this_property": ["The learned potential PET-OMat, relaxations of a supercell with a vacancy (63 atoms, 1 defect position): 32 s on 16 vCPUs (AMD EPYC).", "r²SCAN relaxation in a fixed cell, 2 runs (3×3×3 k-mesh, spin-polarised, 4 steps): 59 s (64 atoms) and 60 s (63 atoms) on 16 vCPUs (AMD EPYC).", "r²SCAN single point, 2 runs (4 atoms, spin-polarised): 5 s (432 k-points) and 10 s (3,456 k-points) on 4 vCPUs (AMD EPYC).", "r²SCAN single point, 2 runs (63 atoms, spin-polarised): 39 s (3×3×3 k-mesh) and 3.0 min (6×6×6 k-mesh) on 16 vCPUs (AMD EPYC).", "Together these used 99 vCPU-minutes.", "Its runs, timed or not, include those on the perfect crystal, but not any shared ones behind its element's energy."]}}